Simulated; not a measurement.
{"formula": "Ti3Ge", "space_group": "Cmcm", "property": "magnetic ground state among collinear orders", "method": {"name": "r²SCAN", "program": "dft", "known_error": "On metals with no moment on V to Ni or in an f shell in our tests, it told rightly whether a magnet has a net moment or is an antiferromagnet in 4 of 7, gave moments to 7 of 18 that have no magnetic order, and made weak magnets' moments several times too large. Its competing phases and elements may have used any of our builds. Put on one zero, their energies agreed within 0.13 meV per atom in nine of ten, but about one magnetic run in fifty ended in another state."}, "notes": ["The moments are spins alone, and a site's is that within a sphere whose radius is about 0.4 of its atom's shortest bond.", "A label such as Ti2 counts that element's sites, in the structure's order."], "caution": "Some of these results are doubtful; see the notes after them.", "structure": {"cell": {"a": 5.983, "b": 9.436, "c": 4.542}, "sites": [["Ti", "4c", 0, 0.1421, 0.25], ["Ti", "8g", 0.2318, 0.4035, 0.25], ["Ge", "4c", 0, 0.6683, 0.25]], "relaxed_in": "r²SCAN", "starting_structure": "a calculated one from the Open Quantum Materials Database"}, "values": {"magnetic_order": "antiferromagnetic", "kind_of_order_is_decided_in_this_method": false, "net_moment_μB_per_formula_unit": 0.0, "site_moments_μB": {"Ti2": [0.19, -0.19], "Ti1": [0.76, -0.76]}, "list_of_orders": [{"order": "spins opposed in all of the Ti–Ti pairs at 3.97 Å (0.3 μB on only 1/3 of the Ti)", "energy_meV_per_magnetic_atom": -1.1}, {"order": "no moments", "energy_meV_per_magnetic_atom": 0}]}, "ground_state": {"method": "r²SCAN", "program": "dft", "energy_above_hull_meV_per_atom": 47}, "notes_on_the_results": {"notes": ["By their coarse meshes of k-points, the list's energies can be several meV off.", "The crystal's relaxation began in space group P6_3/mmc with 8 atoms in the primitive cell, and didn't keep that symmetry.", "Another structure of this formula, one built by analogy in space group P4_2/n, lies 41 meV per atom below the crystal.", "Another structure of this formula, one from the Materials Project in space group I-4, lies 31 meV per atom below the crystal.", "The magnetic order is undecided, since the lowest states are too close to rank with confidence. The values are for one of them. Spins are parallel out to 3.51 Å, and opposed in all of the Ti1–Ti1 pairs at 4.27 Å and in none at 4.54 Å. That leaves out the Ti atoms with smaller moments. The spins form alternating (100) layers, 3.0 Å apart. In the usual hexagonal axes of the undistorted crystal, they are (110) layers. DFT often gives a metal weak moments that the real one lacks, so this one's may not be real.", "This is the lowest state found from 13 collinear starts. The list's distances and energies, per magnetic atom, are from rougher runs with fewer k-points, on the structure to which parallel spins first relaxed. The order that ends lowest has 2/3 at 2.78 Å and 2/3 at 3.97 Å opposed. With the two compared states relaxed and with the full k-points, this state lies 0.7 meV per magnetic atom below the state without moments. The atoms that count as magnetic here are 1/3 of the Ti.", "The state without moments gains 84 meV per magnetic atom by a distortion that changes the crystal's symmetry, to which an opposed order led, and the comparison allows for that."]}}